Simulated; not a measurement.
{"formula": "Sr4Tl2N", "space_group": "I4_1/amd", "property": "plasma frequency and Fermi velocity", "method": {"name": "r²SCAN", "program": "The DFT code and BoltzTraP2 26.3.1", "known_error": "In our tests on 28 metals, its plasma frequencies missed the measured ones by 13% in the median and were mostly too high, most of all in the magnets Fe and FeSn, at 1.7 and 2.6 times the measured."}, "notes": ["BoltzTraP2 interpolated the bands from 858 irreducible k-points. The sums over the Fermi surface are at 300 K, without spin–orbit coupling. The plasma frequency is Drude's, unscreened. All electrons are taken to have one mean free path λ, which isn't calculated. Correlations that make electrons heavier are left out."], "values": {"plasma_frequency_eV": 2.23, "rms_fermi_velocity_1e5_m_per_s": 3.44, "resistivity_times_mean_free_path_1e-16_ohm_m2": 37.8, "lowest_plasma_frequency_eV": 1.03, "highest_plasma_frequency_eV": 2.64, "resistivity_times_mean_free_path_along_best_axis_1e-16_ohm_m2": 26.9, "resistivity_times_mean_free_path_along_worst_axis_1e-16_ohm_m2": 197}, "structure": {"origin_choice": 2, "cell": {"a": 5.242, "c": 30.538}, "sites": [["Sr", "8e", 0, 0.25, 0.1255], ["Sr", "8e", 0, 0.25, 0.7924], ["Tl", "8e", 0, 0.25, 0.286], ["N", "4a", 0, 0.75, 0.125]], "relaxed_in": "r²SCAN", "starting_structure": "a calculated one, made by putting other elements into a structure from the Materials Project or the Crystallography Open Database and relaxing it with the learned potential PET-OMat"}, "ground_state": {"method": "r²SCAN", "program": "dft", "energy_above_hull_meV_per_atom": 0, "magnetic_order": "none"}, "notes_on_the_results": {"notes": ["The plasma frequency is 2.64 eV in the ab plane and 1.03 along c, with a root mean square of 2.23. On their own k-mesh, these sums have 0.48 states per eV and atom at the Fermi level.", "The resistivity times λ is 26.9 × 10⁻¹⁶ Ω m² in the ab plane and 197 along c, with a harmonic mean of 37.8."]}, "run_times": {"this_property": ["r²SCAN single point with band energies, 7 runs (14 atoms, 128 k-points): from 10 s (bands at 30 k-points) to 87 s (bands at 858 k-points) on 16 vCPUs, summing to 4.3 min.", "BoltzTraP2, band interpolation and Boltzmann transport, 4 runs (14 atoms, 8 bands): from 3 s (30 irreducible k-points) to 8 s (858 irreducible k-points) on 4 vCPUs (AMD EPYC), summing to 18 s.", "Together these used 70 vCPU-minutes."]}}